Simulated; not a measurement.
{"formula": "Pu2Ni2Sn", "space_group": "P4/mbm", "property": "altermagnetism and spin splitting", "method": {"name": "r²SCAN", "program": "dft", "known_error": "Its classing of a given order agreed with a second analysis for all 137 antiferromagnets in our tests, so it is as sure as the calculated order and structure."}, "notes": ["These values belong to the calculated collinear order, which may well not be the real one, and another order would have others.", "The values leave out spin–orbit coupling.", "The remaining notes are on the crystal's structure and ground state.", "A partly filled 5f shell has several states in r²SCAN, and a calculation can end in one that is up to 0.1 eV per atom above the lowest, with another gap and another ranking of the magnetic orders. In our tests, r²SCAN's volumes for metals with moments on plutonium ran from 6% too small to 10% too large.", "The moments on plutonium are the spins alone, without the orbital moment, which opposes the spin and is usually as large or larger. The real moments on plutonium, and their order, may be quite different, and in many such metals they vanish. With five 5f electrons plutonium's real moment is about 1 μB at most, and with six it is zero, so a larger spin here doesn't mean a larger real moment.", "DFT can miss strong correlation in the 5f bands of plutonium, so the real states at the Fermi level may be quite different.", "r²SCAN can give a metal moments that are too large, or that the real one lacks, and can choose the wrong order."], "caution": "The crystal's structure or ground state is in some doubt; see the notes after the results.", "values": {"is_altermagnet": false, "largest_spin_moment_within_a_sphere_μB": 4.63, "best_other_order_less_best_altermagnet_meV_per_magnetic_atom": -33}, "structure": {"cell": {"a": 7.341, "c": 3.679}, "sites": [["Pu", "4g", 0.1785, 0.6785, 0], ["Ni", "4h", 0.3787, 0.8787, 0.5], ["Sn", "2b", 0, 0, 0.5]], "relaxed_in": "r²SCAN", "starting_structure": "a calculated one from the Materials Project"}, "ground_state": {"method": "r²SCAN", "program": "dft", "energy_above_hull_meV_per_atom": 33, "magnetic_order": "antiferromagnetic"}, "notes_on_the_results": {"notes": ["In the calculated order, spins are opposed in all of the Pu–Pu pairs at 3.68 Å and in all at 3.71 Å. The real crystal's pattern can be another.", "It isn't an altermagnet, since a translation takes one spin's atoms to the other's, which makes the two spins' bands the same at every k-point. Of the orders that were searched, the best altermagnet lies 33 meV per Pu higher. That compares the best order of each sort on the structure and k-points of the search's rougher runs, and so leaves out what each gains by relaxing.", "The remaining notes are on the crystal's structure and ground state.", "Learned potentials relaxed some other structures of this formula and put them higher, and DFT didn't calculate them, so one may still be lower.", "In its magnetic order, a distortion shifts atoms by up to 0.03 Å, which is averaged out in the structure that is given."]}}